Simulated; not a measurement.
{"formula": "NaFe2I2Br6", "space_group": "P-1", "property": "Bader charges", "method": {"name": "r²SCAN+U+rVV10 (U = 2.5 eV on Fe), with Bader's analysis of the density", "program": "our DFT code", "known_error": "In our tests on over 100 crystals, our DFT code's and VASP's mean charges of an element differed by 0.01 e in the median, and by about 0.3 e at most, in perchlorates, where our DFT code's match a calculation with all the electrons."}, "notes": ["A Bader charge is not an oxidation state: in a salt it's usually smaller, and in an alloy it also counts how the atoms share the space.", "Our own script averages the atoms' charges, and gives any maximum of the density on a bond between two like atoms of a non-metal or metalloid to those atoms.", "The values leave out spin–orbit coupling.", "The remaining notes are on the crystal's structure and ground state.", "In our tests on five chlorides and bromides, the gap in r²SCAN with a U was up to 1.5 eV too narrow.", "r²SCAN+U+rVV10 can choose the wrong magnetic order, or give one to a crystal that really has none."], "caution": "The crystal's structure or ground state is in some doubt; see the notes after the results.", "structure": {"cell": {"a": 6.755, "b": 6.757, "c": 10.085, "alpha": 91.64, "beta": 90.65, "gamma": 119.63}, "sites": [["Na", "1a", 0, 0, 0], ["Fe", "2i", 0.3168, 0.642, 0.7615], ["I", "2i", 0.3392, 0.6114, 0.5035], ["Br", "2i", 0.0236, 0.6734, 0.1772], ["Br", "2i", 0.327, 0.986, 0.8119], ["Br", "2i", 0.3622, 0.3673, 0.1593]], "relaxed_in": "r²SCAN+U+rVV10 (U = 2.5 eV on Fe)", "starting_structure": "a calculated one from the Alexandria database"}, "values": {"mean_charges_e": {"Na": 0.88, "Fe": 1.36, "I": -0.15, "Br": -0.55}, "mean_basin_volumes_Å3": {"Na": 9.6, "Fe": 12.9, "I": 47.4, "Br": 40.3}}, "ground_state": {"method": "r²SCAN+U+rVV10", "program": "our DFT code", "energy_above_hull_meV_per_atom": 135, "magnetic_order": "antiferromagnetic"}, "notes_on_the_results": {"notes": ["The basins leave out 7% of the cell, where the density is under 0.001 electrons per bohr³.", "The remaining notes are on the crystal's structure and ground state.", "The crystal's relaxation began in space group P-3 with 11 atoms in the primitive cell, and didn't keep that symmetry.", "The pattern of the opposed spins is in doubt, since the order that was lowest in rougher runs seems to lack a change of structure by which the ground state gained.", "Against the structure on which the magnetic orders were first compared, the lowest one's relaxation strains the crystal by up to 2.6% and shifts atoms by up to 0.39 Å."]}, "run_times": {"this_property": ["Our DFT code, r²SCAN+U+rVV10 single point with Bader charges (22 atoms, 144 k-points, spin-polarised): 4.4 min on 16 vCPUs (Intel Xeon)."]}}